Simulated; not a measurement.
{"formula": "YTiF6", "space_group": "Immm", "property": "band gap", "method": {"name": "HSE06, without phonons or spin–orbit coupling", "program": "dft", "known_error": "In our tests on 44 magnetic insulators of 3d metals, HSE06 missed the measured gap, mostly an edge of absorption, by 0.7 eV on average, and was usually too wide."}, "notes": ["The least direct gap is taken within one spin.", "Excitations within a partly filled d shell can absorb light far below this gap.", "Coordinates of k are in the reciprocal axes of the conventional cell.", "The remaining notes are on the crystal's structure and ground state.", "r²SCAN+U can choose the wrong magnetic order, or give one to a crystal that really has none.", "A U can give moments to a compound with one d electron that really has none, as it does the metal SrVO₃, and VO₂, whose ions really pair.", "With a U, an order of the d orbitals can distort a crystal far more than it really does."], "caution": "The crystal's structure or ground state is in some doubt; see the notes after the results.", "structure": {"cell": {"a": 5.789, "b": 5.934, "c": 8.32}, "sites": [["Y", "2a", 0, 0, 0], ["Ti", "2c", 0.5, 0.5, 0], ["F", "4i", 0, 0, 0.2598], ["F", "8n", 0.2657, 0.26, 0]], "relaxed_in": "r²SCAN+U (U = 1.4 eV on Ti)", "starting_structure": "a calculated one from the Alexandria database"}, "values": {"band_gap_eV": 3.09, "gap_type": "indirect", "valence_top_at": "zone-boundary point k = (0, 0, 1)", "conduction_bottom_at": "Γ", "least_direct_gap_eV": 3.12, "least_direct_gap_at": "zone-boundary point k = (0, 0, 1)", "sizes_of_the_largest_moments_within_atomic_spheres_μB": {"Ti": 0.73}}, "ground_state": {"method": "r²SCAN+U", "program": "dft", "energy_above_hull_meV_per_atom": 56, "band_gap_eV": 1.82, "magnetic_order": "ferromagnetic", "kind_of_order_is_decided_in_this_method": false}, "notes_on_the_results": {"notes": ["Both edges belong to the majority spin.", "The remaining notes are on the crystal's structure and ground state.", "The crystal's relaxation began in space group Fm-3m with 8 atoms in the primitive cell, and didn't keep that symmetry.", "The magnetic order is undecided, since the lowest states are too close to rank with confidence.", "The gap depends on the order: in r²SCAN+U and on the same k-points, another state, with opposed spins and no net moment, has a gap that is 0.07 eV wider."]}, "run_times": {"this_property": ["HSE06 single point with band energies (8 atoms, 48 k-points, bands at 3 k-points, spin-polarised): 19 s on 16 vCPUs (Intel Xeon)."]}}